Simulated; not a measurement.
{"formula": "Sc4RuAl", "space_group": "C2/c", "property": "optical response and colour of a metal", "method": {"name": "r²SCAN", "program": "dft", "known_error": "In our tests on 21 metals, its reflectance near 633 nm missed the measured one by 4 percentage points in the median, but by 19 to 28 in copper, TiN and AuAl₂, and in an earlier test by 38 in VN."}, "notes": ["The spectrum is that of independent particles, without local fields or spin–orbit coupling. The free electrons' damping isn't calculated, but taken as 0.1 eV. The transitions between bands are smeared by 0.1 eV, and their lifetimes, which would smooth peaks and dips, are left out.", "A reflectance is a flat surface's at normal incidence, and the colour is that of its mirror reflection in daylight. They and ε are means over polarisations. The film is free-standing and has that mean ε, and the sunlight is AM1.5G. The sphere is far smaller than the wavelength, and a value for a range is a mean over photon energy. The dip is the lowest clear local minimum from 390 to 750 nm, and its place is only rough.", "The lowest plasmon is taken as the first energy at which ε₁ rises through zero with an ε₂ under 2, or under 5 if that zero is sharp. The strongest peak of energy loss can lie far higher. Over 8 eV ε₁ often grazes zero, so the plasmon can be many eV wide, and another zero could have counted. Its energy hasn't been tested against measurement."], "caution": "The crystal's structure or ground state is in some doubt; see the notes after the results.", "values": {"unscreened_plasma_energy_of_free_electrons_eV": 2.16, "least_unscreened_plasma_energy_over_polarisations_eV": 2.03, "polarisation_of_plasmon_and_onset": "in the direction in which the crystal conducts best", "lowest_plasmon_eV": 12.56, "interband_onset_eV": null, "reflectance_percent": {"450 nm": 44, "550 nm": 46, "633 nm": 51, "650 nm": 53}, "permittivity_at_633_nm": {"ε1": -1.8, "ε2": 15}, "dip_in_reflectance": {"wavelength_nm": 460, "reflectance_percent": 43}, "interband_ε2": {"0.5 eV": 82, "0.75 eV": 48, "1 eV": 32, "1.25 eV": 25, "1.5 eV": 21, "2 eV": 14, "3 eV": 13, "5 eV": 7.0}, "plasmonic_quality_−ε1/ε2_at_633_nm": 0.12, "colour_CIELAB": {"L*": 74, "a*": 3, "b*": 3, "C*": 4}, "sunlight_absorbed_by_an_opaque_piece_percent": 44, "daylight_through_a_10_nm_film_percent": 32, "width_of_hyperbolic_range_eV": 0.0, "absorption_of_a_small_sphere_in_water_um2_per_um3": {"400 to 700 nm": 18, "700 to 1350 nm": 6.4}, "mean_interband_ε2_from_800_to_2500_nm": 38}, "structure": {"cell": {"a": 8.015, "b": 11.871, "c": 5.755, "beta": 107.47}, "sites": [["Sc", "8f", 0.1076, 0.1703, 0.0473], ["Sc", "8f", 0.2112, 0.4199, 0.3926], ["Ru", "4e", 0, 0.0021, 0.25], ["Al", "4e", 0, 0.6256, 0.25]], "relaxed_in": "r²SCAN", "starting_structure": "a guess, made by putting other elements into a known structure and scaling its cell"}, "ground_state": {"method": "r²SCAN", "program": "dft", "energy_above_hull_meV_per_atom": 100, "magnetic_order": "none"}, "notes_on_the_results": {"notes": ["The free electrons' plasma energy is 2.16 eV (2.3 at 35° from a, 2.1 along b and 2.0 at 53° from c). The plasmon is given for light polarised in the direction in which the crystal conducts best. That polarisation's ε₁ first rises through zero at 2.34 eV, but with an ε₂ of 12 that is too damped to count as a plasmon. The lowest zero that is sharp, or has little loss, is the plasmon at 12.56 eV.", "For light polarised in the direction in which the crystal conducts best, the ε₂ of the transitions between bands is already over 1 at 0.3 eV, the lowest energy that is looked at, so no onset is given. A clear window, in which it stays under 1 just above the plasmon, is looked for only where the plasmon lies under 5 eV.", "At 633 nm, depending on the polarisation, the reflectance runs from 50 to 53%, a contrast of 3 points.", "The absorption of a small sphere of it in water has no strong, clear peak between 0.5 and 5 eV, but rises to 75 μm² per μm³ by 5 eV. The sphere's plasmon needs ε₁ near −3.5 and a small ε₂.", "From 2.96 eV to 3.59 eV, ε₁ is negative for one polarisation and positive for another, and that is the widest of several such stretches. But to count as hyperbolic it has to be larger in size than ε₂ in both, and no such range is 0.05 eV wide. Within that stretch it comes nearest at 3.44 eV, where ε is −2.1 + 14i along b and 0.86 + 12i at 17° from a.", "The remaining notes are on the crystal's structure and ground state.", "Another structure of this formula, one from Alexandria in space group F-43m, lies 72 meV per atom below the crystal."]}, "run_times": {"this_property": ["r²SCAN single point with independent-particle optics (12 atoms, 252 k-points, 188 bands, k·p interpolation between the k-points): 62 s on 16 vCPUs (AMD EPYC)."]}}